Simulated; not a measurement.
{"material": "amorphous La₆₅Si₃₅ oxide", "family": "amorphous high-κ oxides", "design": {"base": "La", "second": "Si", "second_percent": 35, "third": null, "third_percent": 0, "fourth": null, "fourth_percent": 0, "nitrogen": 0}, "nominal_atomic_percent": {"La": 24.3, "O": 62.62, "Si": 13.08}, "method": "One cell of this glass, which learned potentials quenched from the melt and DFT then relaxed. One cell's values scatter about the glass's. Springs kept the hot anions from pairing. So fast a quench leaves more disorder than a real glass has, and the composition may really crystallise or unmix. VASP then calculated the cells in r²SCAN+rVV10 at one k-point, without spin. A cell counts as relaxed if no force is over 0.15 eV/Å. A learned potential proposes how the ions follow a strain or a field, and directions in which it slides are pinned. That can leave one cell's modulus a fifth too high. The moduli are Voigt's averages, an upper bound. Neighbours are counted within 1.32 times the cation's usual distance to its three nearest anions, and their means are over the cations. The mean bond length averages each kind of bond's median. The formation energy is from the elements' crystals and molecules, whose runs had their own cutoff and k-meshes, with no correction. The electrons' responses are plain r²SCAN's. The spectrum is of independent electrons on a finer mesh, with the empty bands raised by HSE06's shift. Tauc's line is fitted where α is 30,000 to 200,000 per cm, and no gap is given where it ends well below the cells' lowest transitions. The index is at 633 nm, from ε∞ in a finite field, with that spectrum's dispersion.", "check_against_measurements": {"summary": "Against measurements on dense films and bulk glasses of oxides and oxynitrides, this method's mean error, and its root-mean-square error in a change, were: density 1% low and 5% (45 cases); Young's modulus 18% low and 21% (29 cases); index 1% high and 3% (34 cases); dielectric constant κ 3% low and 37% (76 cases); Tauc gap 13% low and 23% (31 cases, and 1 with no value). Over amorphous materials of all sorts, they were 1% high and 2% for 50 bond lengths, and 1% high and 13% for 53 coordination numbers. No formation energy or thermal conductivity was compared.", "properties": {"density": {"bar": "met", "least_change_taken_as_resolved": "12%"}, "Young's modulus": {"bar": "missed, with an error in a change of 21% (23% among films), against a bar of 11% and 64% for predicting no change", "least_change_taken_as_resolved": "26%"}, "refractive index": {"bar": "missed, with an error in a change of 4.1% among films, against a bar of 3.5% and 19% for predicting no change", "least_change_taken_as_resolved": "7%"}, "dielectric constant κ": {"bar": "missed, with an error in a change of 37% (45% among films), against a bar of 15% and 90% for predicting no change", "least_change_taken_as_resolved": "57%"}, "Tauc gap": {"bar": "missed, with an error in a change of 23%, against a bar of 9% and 39% for predicting no change", "least_change_taken_as_resolved": "26%"}, "mean bond length": {"bar": "missed, with an error in a change of 2.7% among films, against a bar of 2% and 22% for predicting no change", "least_change_taken_as_resolved": "4%"}, "mean coordination number": {"bar": "missed, with an error in a change of 13% (15% among films), against a bar of 10% and 69% for predicting no change", "least_change_taken_as_resolved": "17%"}}}, "atoms_in_the_cell": {"La": 24, "O": 62, "Si": 13}, "density_g_per_cm3": 5.211, "youngs_modulus_gpa": 83.543, "mean_coordination": 6.081, "mean_bond_length_angstrom": 2.301, "formation_energy_ev_per_atom": -3.54, "static_dielectric_constant": 15.192, "refractive_index": 1.89, "tauc_gap_ev": 5.858, "bulk_modulus_gpa": 78.684, "shear_modulus_gpa": 31.572, "electronic_dielectric_constant": 3.491, "hse06_gap_between_levels_at_gamma_ev": 5.342, "failures": [], "structure_from_the_learned_potential": {"cubic_cell_side_angstrom": 11.457, "positions_angstrom": {"La": [[0.77, 2.634, 6.223], [5.438, 11.153, 7.841], [3.449, 1.061, 11.019], [9.414, 0.114, 7.553], [2.03, 5.604, 4.704], [2.259, 4.614, 8.834], [7.817, 0.502, 10.823], [11.334, 10.127, 0.755], [7.874, 8.427, 9.293], [5.579, 2.635, 2.772], [9.871, 6.592, 1.738], [11.391, 1.886, 10.859], [11.088, 7.465, 6.807], [9.235, 4.703, 4.885], [7.484, 8.17, 4.364], [5.421, 6.015, 10.569], [3.959, 8.799, 2.754], [2.504, 4.421, 1.024], [2.521, 8.162, 9.754], [2.091, 10.323, 5.917], [5.151, 4.747, 6.353], [9.106, 0.837, 3.003], [9.566, 4.003, 8.942], [2.085, 0.908, 2.957]], "O": [[1.901, 1.025, 5.239], [0.735, 6.536, 8.916], [9.212, 5.667, 7.224], [1.088, 9.391, 8.175], [4.914, 4.161, 9.013], [8.27, 8.07, 6.839], [3.434, 9.452, 0.322], [9.445, 3.226, 11.284], [7.585, 10.601, 8.712], [6.968, 3.246, 5.328], [8.216, 8.319, 2.16], [7.124, 5.997, 5.709], [4.322, 6.802, 5.616], [7.342, 7.234, 11.383], [8.206, 9.66, 11.367], [1.508, 0.324, 0.613], [5.689, 9.762, 4.108], [0.393, 0.353, 7.424], [5.01, 4.966, 1.377], [0.118, 5.149, 2.632], [10.119, 8.01, 9.029], [7.276, 0.931, 6.814], [1.996, 7.591, 6.218], [2.421, 10.026, 3.683], [6.862, 0.744, 3.824], [3.08, 5.971, 10.772], [5.11, 8.429, 10.04], [2.769, 4.13, 6.53], [11.247, 11.155, 3.183], [4.682, 4.594, 3.939], [8.17, 4.759, 1.615], [9.23, 1.499, 9.257], [6.878, 6.357, 8.367], [7.144, 3.366, 7.919], [9.739, 0.428, 0.823], [5.746, 7.012, 3.043], [10.212, 5.852, 10.622], [2.209, 3.032, 10.599], [9.324, 6.696, 4.024], [7.364, 2.253, 1.182], [7.046, 3.884, 10.552], [0.215, 3.32, 8.584], [9.127, 10.13, 4.156], [0.359, 7.942, 11.124], [9.275, 2.566, 6.557], [3.658, 2.441, 1.499], [3.626, 6.673, 8.154], [5.886, 9.147, 1.063], [3.238, 6.391, 2.667], [2.508, 11.401, 9.057], [11.333, 11.059, 9.871], [0.547, 2.804, 1.522], [10.97, 8.657, 2.659], [10.355, 2.88, 3.657], [0.026, 5.19, 5.746], [1.509, 3.344, 3.83], [3.991, 9.11, 7.154], [4.865, 0.219, 5.724], [5.79, 1.687, 9.486], [11.342, 9.348, 5.311], [5.374, 10.978, 10.692], [4.477, 0.482, 3.102]], "Si": [[7.829, 6.511, 7.062], [5.507, 11.37, 4.255], [7.635, 2.459, 6.56], [4.778, 5.77, 2.789], [8.057, 3.601, 0.532], [4.947, 9.531, 11.214], [6.186, 3.209, 9.266], [0.176, 3.548, 2.897], [11.048, 7.063, 9.982], [10.702, 9.731, 3.864], [0.979, 10.938, 8.69], [7.422, 8.574, 0.831], [3.547, 7.584, 6.799]]}}, "structure_relaxed_by_dft": {"cubic_cell_side_angstrom": 11.434, "positions_angstrom": {"La": [[0.68, 2.632, 6.2], [5.421, 11.087, 7.866], [3.471, 1.079, 10.977], [9.394, 0.036, 7.537], [2.069, 5.568, 4.702], [2.235, 4.597, 8.794], [7.797, 0.473, 10.784], [11.363, 10.121, 0.793], [7.893, 8.345, 9.314], [5.605, 2.631, 2.78], [9.838, 6.618, 1.725], [11.379, 1.872, 10.817], [11.061, 7.438, 6.744], [9.198, 4.707, 4.842], [7.458, 8.172, 4.375], [5.417, 5.981, 10.529], [3.936, 8.77, 2.753], [2.529, 4.395, 1.029], [2.5, 8.102, 9.76], [2.101, 10.322, 5.903], [5.161, 4.731, 6.361], [9.086, 0.848, 2.984], [9.501, 4.017, 8.915], [2.088, 0.945, 2.946]], "O": [[1.81, 1.028, 5.219], [0.68, 6.505, 8.923], [9.201, 5.677, 7.192], [1.169, 9.366, 8.165], [4.904, 4.128, 8.979], [8.209, 8.073, 6.832], [3.399, 9.393, 0.315], [9.476, 3.275, 11.254], [7.566, 10.515, 8.712], [6.953, 3.214, 5.288], [8.199, 8.323, 2.178], [7.103, 5.979, 5.679], [4.317, 6.771, 5.59], [7.29, 7.188, 11.406], [8.165, 9.616, 11.348], [1.56, 0.333, 0.634], [5.652, 9.736, 4.104], [0.38, 0.348, 7.443], [5.032, 4.956, 1.354], [0.065, 5.148, 2.605], [10.144, 8.148, 8.933], [7.268, 0.891, 6.801], [1.991, 7.581, 6.173], [2.406, 10.009, 3.668], [6.845, 0.734, 3.837], [3.065, 5.953, 10.746], [5.109, 8.396, 10.015], [2.769, 4.104, 6.511], [11.222, 11.161, 3.196], [4.709, 4.581, 3.923], [8.18, 4.728, 1.663], [9.224, 1.449, 9.24], [6.859, 6.301, 8.349], [7.134, 3.336, 7.876], [9.737, 0.416, 0.808], [5.749, 7.017, 3.025], [9.946, 6.003, 10.497], [2.199, 3.031, 10.567], [9.32, 6.722, 4.051], [7.384, 2.233, 1.174], [7.066, 3.859, 10.517], [0.177, 3.335, 8.568], [9.098, 10.14, 4.18], [0.277, 7.917, 11.137], [9.274, 2.548, 6.505], [3.685, 2.442, 1.48], [3.599, 6.65, 8.126], [5.851, 9.138, 1.083], [3.238, 6.358, 2.654], [2.566, 11.416, 9.0], [11.407, 11.009, 9.907], [0.536, 2.788, 1.511], [10.948, 8.656, 2.681], [10.365, 2.861, 3.695], [0.026, 5.17, 5.726], [1.538, 3.376, 3.784], [4.005, 9.09, 7.12], [4.822, 0.186, 5.744], [5.794, 1.659, 9.477], [11.305, 9.365, 5.338], [5.348, 10.95, 10.676], [4.456, 0.504, 3.123]], "Si": [[7.798, 6.5, 7.037], [5.478, 11.348, 4.271], [7.633, 2.417, 6.515], [4.798, 5.76, 2.771], [8.076, 3.595, 0.54], [4.921, 9.497, 11.192], [6.186, 3.183, 9.239], [0.172, 3.55, 2.881], [10.952, 7.119, 9.924], [10.673, 9.739, 3.881], [1.031, 10.911, 8.683], [7.378, 8.544, 0.857], [3.544, 7.569, 6.769]]}}, "run_times": ["melt and quench on the learned potential PET-MAD-S 1.6 (with VASP's single points, to correct its pressure), 6 runs (99 atoms): 4,130 to 14,236 s each on 4 vCPUs (AMD EPYC, Intel Xeon).", "r²SCAN+rVV10 relaxation in VASP, 6 runs (99 atoms): 595 to 1,470 s each on 16 vCPUs (AMD EPYC, Intel Xeon).", "r²SCAN response to a field in VASP, 4 runs (99 atoms): 2,711 to 4,017 s each on 16 vCPUs (AMD EPYC).", "r²SCAN+rVV10 force constants in VASP, 4 runs (99 atoms): 881 to 1,684 s each on 16 vCPUs (AMD EPYC, Intel Xeon).", "r²SCAN+rVV10 elastic constants in VASP, 6 runs (99 atoms): 1,146 to 3,810 s each on 16 vCPUs (AMD EPYC, Intel Xeon).", "HSE06 levels in VASP, 4 runs (99 atoms): 449 to 1,712 s each on 16 vCPUs (AMD EPYC, Intel Xeon).", "r²SCAN optical spectrum in VASP, 4 runs (99 atoms): 809 to 2,318 s each on 16 vCPUs (AMD EPYC, Intel Xeon)."]}